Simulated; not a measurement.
{"formula": "Mg2SnSiP4", "space_group": "I-4", "property": "point defect", "of": {"defect": "Si vacancy"}, "method": {"name": "HSE06 supercell at one k-point, with the atoms held where r²SCAN left them after a search in PBEsol, and corrected for its size", "program": "VASP 6.6.1, with our DFT code for the band gap and the permittivities, and pydefect 0.10.1 for the correction", "known_error": "This sort of defect wasn't checked systematically, but donors' levels deeper than 0.1 eV were 0.3 eV from measured ones on average, and anion vacancies' 0.5 eV."}, "notes": ["Charges from +4 to −4 were calculated, in a supercell of 48 atoms whose images lie 10.7 Å apart. There, at one mean-value k-point, away from Γ, VASP relaxed 55 defect structures with PBEsol, and then, with r²SCAN, the best at each charge that the defect held. A relaxation stops, often at its first step in the second functional, once it is predicted to gain under 4 meV more in the first or 8 meV in the second, and that gain is counted. One that runs out of steps may have up to 50 meV left. The size correction (after Kumagai and Oba) uses a static permittivity of 10.3 to 10.9 by axis.", "VASP then ran HSE06 on seven of the defect's structures and on the perfect cell, with the atoms held. Those are the states that were stable in r²SCAN or might become so, and the hybrid hasn't tested any other charge. The valence-band top is the perfect cell's highest level, moved by r²SCAN's step from its k-point to the true top, and the gap of 2.3 eV is HSE06's by our DFT code. These values leave out spin–orbit coupling, which hardly changes the ground state's gap.", "At a charge of −2 or above, the vacancy's holes can bond the anions around it in many ways. So further starting structures brought those anions together, or moved one towards the empty site. The most promising new structures, if any, were also relaxed in r²SCAN, and count where it finds them clearly lower. A still lower one isn't ruled out.", "The remaining notes are on the crystal's structure and ground state.", "The gap in r²SCAN is typically 20 to 30% too narrow, by our tests."], "caution": "Some of these results are doubtful; see the notes after them.", "structure": {"cell": {"a": 5.8, "c": 10.888}, "sites": [["Mg", "2a", 0, 0, 0], ["Mg", "2c", 0, 0.5, 0.25], ["Sn", "2b", 0, 0, 0.5], ["Si", "2d", 0, 0.5, 0.75], ["P", "8g", 0.2287, 0.273, 0.8661]], "relaxed_in": "r²SCAN", "starting_structure": "a calculated one from the Open Quantum Materials Database"}, "values": {"host_band_gap_eV": 2.34, "stable_charges": [2, 1, 0, -2], "transition_levels": [{"charges": "+2/+1", "above_valence_band_eV": 0.55, "below_conduction_band_eV": 1.79}, {"charges": "+1/0", "above_valence_band_eV": 0.68, "below_conduction_band_eV": 1.66}, {"charges": "0/-2", "above_valence_band_eV": 1.95, "below_conduction_band_eV": 0.39}]}, "ground_state": {"method": "r²SCAN", "program": "our DFT code", "energy_above_hull_meV_per_atom": 4, "magnetic_order": "none"}, "notes_on_the_results": {"notes": ["As the Fermi level rises through the gap, the defect's charge goes from +2 to +1, then 0, then −2. (+2/+1) lies 0.55 eV above the valence-band top and 1.79 eV below the conduction-band bottom. (+1/0) lies 0.68 eV above the valence-band top and 1.66 eV below the conduction-band bottom. (0/−2) lies 1.95 eV above the valence-band top and 0.39 eV below the conduction-band bottom. It takes more than one electron at once (negative U), and there the charge −1 lies 0.46 eV higher.", "Counting from the valence-band top, the study from r²SCAN's energies, in the same gap, has (+2/+1) at 0.46 eV; (+1/0) at 0.70 eV; (0/−2) at 1.92 eV.", "At a charge of −2, one P atom nearby moves 1.7 Å towards the site, and then has 2 P at 2.19 Å, while one other P atom moves 1.6 Å towards the site, and 4 atoms have between them formed 3 P–P bonds of 2.19 Å. At a charge of 0, one P atom nearby moves 2.3 Å, into the empty site, and then has 3 P at 2.21 to 2.24 Å. At a charge of +1, with one unpaired electron and 51% of the atoms' spin on one Sn and one P, one P atom nearby moves 2.3 Å, into the empty site, and then has 3 P at 2.20 Å. At a charge of +2, one P atom nearby moves 2.2 Å, into the empty site, and then has 3 P at 2.21 Å.", "At a charge of 0, +1 and +2 it has in effect become P on Si's site beside a vacancy of P. No barrier to that change was calculated, so a plain vacancy may persist, with other levels. Only the nearest neighbours are listed, so longer bonds may be left out.", "The charge +1 is stable by only 0.07 eV, which is within this method's error, so it may not be stable at all."]}, "run_times": {"this_property": ["Our DFT code, r²SCAN single point (8 atoms, 4×4×4 k-mesh): 6 s on 4 vCPUs (AMD EPYC).", "Our DFT code, HSE06 single point with band energies (8 atoms, 4×4×4 k-mesh, bands at 2 k-points): 41 s on 16 vCPUs (AMD EPYC).", "Our DFT code, r²SCAN single point with band energies (8 atoms, 5×5×5 k-mesh, bands at 4 k-points): 9 s on 4 vCPUs (AMD EPYC).", "Our DFT code, r²SCAN DFPT Γ-point phonons, permittivity and Born charges with their ground state (8 atoms, 75 k-points, further k-points of its own for the field's response): 23 s on 16 vCPUs (AMD EPYC).", "pydefect, finite-size charge corrections, 68 runs: 2 to 4 s each on 4 vCPUs, summing to 2.5 min.", "Its runs, timed or not, include those on the perfect crystal, and the semilocal search for the defect's structures."]}}